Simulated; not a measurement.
{"formula": "LiPF6", "space_group": "R-3", "property": "relaxed structure and formation energy", "method": {"name": "r²SCAN", "program": "dft", "known_error": "On oxides and halides in our tests, it missed measured formation enthalpies by 0.07 eV per atom and volumes by 1% on average. Its competing phases and elements may have used any of our builds. Put on one zero, their energies agreed within 0.13 meV per atom in nine of ten, but about one magnetic run in fifty ended in another state."}, "notes": ["A learned potential took the relaxation's first steps, and DFT finished it. No distortion of lower symmetry was looked for, except any that an order of spins or orbitals brings, so the crystal may be unstable against one.", "The hull is built from a list of measured and predicted phases of these elements, in the same method. Most of those were relaxed by a learned potential and then loosely by DFT, which in a few left the potential's cell as it was.", "The formation energy is relative to bcc Li, black P (measured enthalpies usually start from red P or else from white P, which lies higher) and F₂ molecules.", "The gap of a halide in r²SCAN is typically 25 to 35% too narrow, by our tests."], "values": {"formation_energy_eV_per_atom": -2.961, "energy_above_hull_meV_per_atom": 0, "cohesive_energy_eV_per_atom": 4.24, "band_gap_eV": 9.24, "gap_is_direct": true, "least_direct_gap_eV": 9.24, "density_g_per_cm3": 2.95, "volume_Å3_per_atom": 10.69, "magnetic_order": "none", "dimensions_of_bonding": 3, "is_polar": false, "nearest_neighbours_Å": {"P–F": 1.61, "Li–F": 2.02}, "neighbours": {"Li": "6 F at 2.02 Å [LiF₆ octahedron]", "P": "6 F at 1.61 Å", "F": "1 P at 1.61 Å and 1 Li at 2.02 Å"}, "lowest_mixture_of_other_formulas": [{"formula": "PF5", "space_group": "P6_3/mmc", "share_of_atoms": 0.75, "formation_energy_eV_per_atom": -2.794, "structure_is_from": "the Materials Project"}, {"formula": "LiF", "space_group": "Fm-3m", "share_of_atoms": 0.25, "formation_energy_eV_per_atom": -3.171, "structure_is_from": "the Materials Project"}], "energy_above_that_mixture_meV_per_atom": -73}, "measured": ["The measured enthalpy of formation is −2.975 eV per atom, at 298 K, from differential scanning calorimetry of decomposition, taken here to be of the form with space group R-3 (Gavritchev et al., Journal of Thermal Analysis and Calorimetry, 2003). Measured enthalpies take phosphorus as white or red, and white lies well above the black form that is calculated.", "A measured enthalpy of formation is usually for about 298 K, and from the elements in their standard states. It includes zero-point motion and the heat that the compound and its elements take up from 0 K, which a calculated formation energy leaves out.", "Measured: density 2.84 g/cm³.", "Measured: formation enthalpy -2296 kJ/mol (298.15 K).", "Measured: formation enthalpy -2296 kJ/mol, or -2.975 eV/atom (298.15 K)."], "structure": {"cell": {"a": 4.843, "c": 12.631}, "sites": [["Li", "3a", 0, 0, 0], ["P", "3b", 0, 0, 0.5], ["F", "18f", 0.0418, 0.4189, 0.2405]], "relaxed_in": "r²SCAN", "before_relaxation": {"source": "a calculated one from the Materials Project", "space_group": "R-3", "cell": {"a": 4.803, "c": 12.461}, "sites": [["Li", "3a", 0, 0, 0], ["P", "3b", 0, 0, 0.5], ["F", "18f", 0.0399, 0.4154, 0.2415]]}}, "notes_on_the_results": {"notes": ["Through its 6 F, Li shares corners with 6 P. Through its 6 F, P shares corners with 6 Li.", "Another structure of this formula, one built by analogy with a form of NaPF₆, in space group Fm-3m, lies 12 meV per atom above the crystal.", "The relaxed crystal is itself among the listed phases, one from the Materials Project, and the Materials Project or the COD lists a sample in its space group.", "No moments survive from a start with parallel spins.", "The band gap is direct, at Γ."]}, "run_times": {"relaxation_and_ground_state": ["r²SCAN single point, 2 runs (8 atoms): 7 s (5×5×5 k-mesh, spin-polarised) and 7 s (448 k-points) on 4 vCPUs (AMD EPYC).", "r²SCAN relaxation (8 atoms, 5×5×5 k-mesh, 7 steps): 6 s on 4 vCPUs (AMD EPYC).", "r²SCAN single point with band energies, 2 runs (8 atoms, 5×5×5 k-mesh): 6 s (bands at 40 k-points) and 9 s (bands at 146 k-points) on 4 vCPUs (AMD EPYC).", "Together these used 2.3 vCPU-minutes."]}}